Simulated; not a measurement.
{"step": "Ru(Me-amd)2* → Ru(CH3NC(CH3)NCH2)(Me-amd)* + H*", "abbreviations": {"Me-amd": "N,N'-dimethylacetamidinate, C4H9N2"}, "face": "RuAl(100)", "about": "Part of a network of reactions for the thermal atomic layer deposition of RuAl on itself. The slab was cut from the crystal at rev-vdW-DF2's lattice (a = 2.993 Å), and is 8.8 Å thick, with its lowest 57% of atoms held and Al outermost. In rev-vdW-DF2 it had the lowest surface energy of 8 endings of 5 low-index faces that aren't polar, each in its smallest cell, at chemical potentials midway between those of the film's equilibria with its two neighbouring solids. In rev-vdW-DF2's tests of this slab with Cl, CO and an adatom, a finer k-mesh than the energies' moved an energy of adsorption by up to 0.02 eV (0.9%), a wider cell (where the site was the same) by 0.02 eV (0.9%), and more held layers by 0.02 eV (1.2%), where the percentages are of those energies' mean size.", "method": "Plane-wave PAW DFT in our DFT code. rev-vdW-DF2 made the structures and vibrations, from starts that learned potentials proposed, and r²SCAN+rVV10, optB88-vdW and RPBE are single points on those structures. optB88-vdW is close kin to rev-vdW-DF2, so their agreement shows little, and RPBE has no dispersion, so it binds large fragments too weakly. A star marks what is adsorbed. Each fragment is alone in its cell on a clean face, where a film that grows is crowded and rough. Energies are electronic, with no zero-point energy unless they say so. The slab is Al72Ru54, with its lowest 72 atoms held, in a cell of 1.61 nm² by 27.5 Å, with a dipole correction. Its k-mesh is 2×2 shifted for structures and 3×3 for energies, which are extrapolated from a Gaussian smearing of 0.2 eV. Each energy had a search for lower electronic states. rev-vdW-DF2's also tested for a magnet, and the other methods have spin only where it found one. Wavenumbers are with the slab held still, so by the reduced mass the stretch of a bond to one of its atoms is too low, by up to about half where that atom is much the lighter. Reactants and products are each at their lowest found, and apart, from runs that aren't among those timed here. Atoms count as bonded within 1.22 times the sum of their covalent radii plus 0.1 Å, and hollows of different stacking aren't told apart.", "search": "The learned potential PET-MAD began 18 scans and 40 guesses with the bonds half made, and refined the lowest, which it also tried at 24 other places. Another learned potential climbed from 32 copies of the lowest tops. DFT tried 3 of the lowest paths, and a lower one may exist. Moves between sites and conformers are taken to be faster than the step. One calculator jumped between all these structures, which is the likely cause of any warning on its trajectory's energy.", "known_errors": ["Against 15 barriers of small molecules on Ru, Rh, Ir and NiAl, derived from measurements (three are those of functionals that match molecular beams, one of them RPBE), the mean absolute error was 0.41 eV (46% of the mean size) in rev-vdW-DF2, 0.50 (55%) in r²SCAN+rVV10, 0.35 (39%) in optB88-vdW and 0.16 (18%) in RPBE. On average rev-vdW-DF2 put the 7 from the gas 0.56 eV (77%) too low, the 5 splittings on the surface 0.29 eV (31%) too low and the 3 recombinations 0.28 eV (22%) too high. In rev-vdW-DF2, 29 differences between them of over 0.2 eV (0.87 on average) were 58% off, and 86% had the right sign. So rev-vdW-DF2 missed our pass mark (0.2 eV and 25%, with differences under 50% off and 85% right in sign). RPBE met it. Trends between faces are barely tested. No measured case had a halogen, a precursor or a large ligand, or was on Mo or a silicide.", "In all 26 whole reactions that were checked against tabulated enthalpies (of metal halides, carbonyls and RuO₄), all four methods put the way from the gaseous precursor to the film too far uphill, by a mean 1.6 to 1.9 eV a molecule (47% to 57% of the mean size). Their spread doesn't show this error, and how it's shared among the steps is unknown.", "A random 162 steps were searched again on PET-MAD alone, about three times as hard and from another seed. In rev-vdW-DF2 its top was over 0.1 eV lower (about 14% of a typical barrier) in 24, and that much higher in 11. Only 10 of the lower ones were converged saddles that lead to the products, and those were at most 0.5 eV lower.", "As a test of the program alone, VASP made r²SCAN+rVV10 single points on the same structures for 1099 steps of smaller fragments without spin. Its barriers differed from our DFT code's by a mean 0.004 eV (0.6% of their mean size), and by at most 0.03."], "outcome": "The top is a saddle that was converged on DFT's forces, with a negative curvature along its mode. DFT relaxations from its two sides gave the structures before and after it. Those could stop at 0.05 eV/Å, so either may be a shelf and no true minimum.", "top_above_the_reactants_eV": {"rev-vdW-DF2": 1.47, "r²SCAN+rVV10": 1.79, "optB88-vdW": 1.37, "RPBE": 1.61, "range": "0.42 eV, 27% of their mean size (0.42 eV without RPBE)"}, "reaction_energy_eV": {"rev-vdW-DF2": -0.07, "r²SCAN+rVV10": 0.15, "optB88-vdW": -0.17, "RPBE": -0.06, "range": "0.32 eV, 284% of their mean size (0.32 eV without RPBE)", "signs": "differ"}, "rates": {"about": "By transition-state theory, at kT/h over the highest in free energy of the top and the two sides, with no tunnelling, diffusion or count of equivalent paths. Where two fragments meet, a constant is per site, and is to be multiplied by both coverages. The adsorbate's atoms vibrate harmonically on a rigid slab, with imaginary modes and those under 50 cm⁻¹ raised to that, which understates the entropy of what is loosely bound.", "°C": [200, 300, 400], "forward": {"rev-vdW-DF2_zero_point_change_to_the_top_eV": -0.16, "rev-vdW-DF2_prefactor_over_the_top_at_300_°C_per_s": "8.7e+11", "log10_rate_constant_per_s": {"rev-vdW-DF2": [-2.0, 0.5, 2.2], "r²SCAN+rVV10": [-5.5, -2.4, -0.3], "optB88-vdW": [-1.0, 1.3, 2.9], "RPBE": [-3.5, -0.8, 1.1], "range": [4.5, 3.7, 3.2], "range_without_RPBE": [4.5, 3.7, 3.2]}}, "backward": {"rev-vdW-DF2_zero_point_change_to_the_top_eV": -0.01, "rev-vdW-DF2_prefactor_over_the_top_at_300_°C_per_s": "1.1e+12", "log10_rate_constant_per_s": {"rev-vdW-DF2": [-4.2, -1.4, 0.7], "r²SCAN+rVV10": [-5.3, -2.3, -0.1], "optB88-vdW": [-4.2, -1.4, 0.6], "RPBE": [-5.6, -2.5, -0.3], "range": [1.4, 1.1, 1.0], "range_without_RPBE": [1.1, 0.9, 0.8]}}}, "in_rev-vdW-DF2": {"apart": {"Ru(Me-amd)2*": "Ru to 4 Al; N to 1 Al (×4)", "Ru(CH3NC(CH3)NCH2)(Me-amd)*": "Ru to 2 Al; C to 1 Al; N to 1 Al (×3)", "H*": "H to 1 Al"}, "along_the_path": {"before": {"eV_against_the_top_on_the_structures_mesh": -0.66, "parting_C2–H5_Å": 1.13, "bonded": "Ru to 3 Al; C to 1 Al; N to 1 Al (×3)"}, "top": {"eV_against_the_top_on_the_structures_mesh": 0.0, "parting_C2–H5_Å": 1.95, "bonded": "Ru to 3 Al; H to 1 Al; C to 1 Al; N to 1 Al (×3)"}, "after": {"eV_against_the_top_on_the_structures_mesh": -0.01, "parting_C2–H5_Å": 2.23, "bonded": "Ru to 3 Al; H to 1 Al; C to 1 Al; N to 1 Al (×3)"}}, "at_the_top": {"bonds_to_the_slab_Å": {"Ru1–Al(s)": [2.53, 2.59, 3.09], "H5–Al(s)": [1.65], "C7–Al(s)": [2.27], "N12–Al(s)": [1.97], "N21–Al(s)": [1.99], "N27–Al(s)": [1.98]}, "own_bonds_Å": {"Ru1–N6": 2.08, "C2–N6": 1.3, "N6–C7": 1.46, "C7–C8": 1.52, "Ru1–N12": 2.09, "C7–N12": 1.49, "N12–C13": 1.45, "Ru1–N21": 2.25, "C17–N21": 1.47, "Ru1–C22": 2.08, "N21–C22": 1.4, "C22–C23": 1.51, "Ru1–N27": 2.22, "C22–N27": 1.4, "N27–C28": 1.47}, "bader_charge_e": -3.08, "bader_charges_e": {"Ru1": 0.07, "C2": 0.59, "N6": -1.15, "C7": 0.12, "C8": 0.02, "N12": -1.23, "C13": 0.33, "C17": 0.31, "N21": -1.27, "C22": 0.66, "C23": 0.03, "N27": -1.27, "C28": 0.31}, "work_function_eV": {"clean": 3.39, "with_it": 3.0}, "largest_move_of_a_slab_atom_Å": 0.37, "wavenumbers_cm-1": "157i 73 85 87 98 108 115 141 146 166 189 200 234 238 245 249 276 283 295 303 315 340 352 359 386 389 409 438 442 484 513 528 542 583 586 613 721 761 764 828 870 932 994 1011 1015 1048 1067 1077 1083 1084 1095 1103 1135 1142 1148 1194 1271 1296 1338 1356 1373 1387 1391 1391 1409 1417 1420 1425 1432 1436 1441 1448 1455 1464 1500 1580 2847 2871 2895 2898 2908 2910 2960 2967 2971 2975 2977 2985 3005 3026 3045 3083 3119", "structure_Å": "Ru1 0.00 0.00 1.97; C2 0.89 2.79 3.18; H3 1.68 3.32 3.70; H4 -0.14 3.13 3.32; H5 1.45 4.06 1.81; N6 1.10 1.64 2.60; C7 2.45 1.17 2.28; C8 3.44 1.38 3.41; H9 3.06 1.03 4.40; H10 4.40 0.88 3.20; H11 3.67 2.46 3.51; N12 2.08 -0.24 1.96; C13 2.72 -1.29 2.73; H14 3.83 -1.25 2.60; H15 2.39 -2.27 2.37; H16 2.51 -1.23 3.82; C17 -2.99 0.82 2.87; H18 -2.39 1.22 3.71; H19 -3.93 0.40 3.26; H20 -3.23 1.66 2.21; N21 -2.24 -0.18 2.09; C22 -1.52 -1.12 2.85; C23 -1.90 -1.40 4.28; H24 -2.23 -0.50 4.79; H25 -2.73 -2.13 4.29; H26 -1.07 -1.83 4.85; N27 -0.80 -2.06 2.10; C28 -0.11 -3.07 2.93; H29 0.46 -2.62 3.76; H30 0.60 -3.62 2.29; H31 -0.83 -3.80 3.33; Al(s) -0.66 -2.41 0.16; Al(s) -0.58 1.71 0.10; Al(s) 1.61 -0.43 0.06; Al(s) 1.48 3.90 0.17; Al(s) 3.39 1.74 0.30; Al(s) -2.68 -0.35 0.17"}}, "notes": ["Whatever has over nine atoms other than H is in a wider cell than the rest. Each energy is taken against its own cell's clean slab."], "run_times": ["a search for a fragment's poses with the learned potential PET-MAD (157 atoms): 1,442 s on 16 vCPUs (AMD EPYC).", "a search for a step's saddles with the learned potential PET-MAD (157 atoms): 2,559 s on 16 vCPUs (Intel Xeon).", "rev-vdW-DF2 search for a saddle and its ends in our DFT code, with the learned potential PET-MAD choosing the steps, 2 runs (157 atoms): 1,178 to 1,270 s each on 16 vCPUs (AMD EPYC).", "rev-vdW-DF2 relaxation of a slab in our DFT code (126 atoms): 84 s on 16 vCPUs (AMD EPYC).", "rev-vdW-DF2 single point on a slab in our DFT code, with a search for lower electronic states, 3 runs (126 to 157 atoms): 52 to 510 s each on 16 vCPUs (AMD EPYC, Intel Xeon).", "r²SCAN+rVV10 single point on a slab in our DFT code, with a search for lower electronic states, 2 runs (126 to 157 atoms): 222 to 325 s each on 16 vCPUs (AMD EPYC).", "optB88-vdW single point on a slab in our DFT code, with a search for lower electronic states, 2 runs (126 to 157 atoms): 77 to 91 s each on 16 vCPUs (AMD EPYC).", "RPBE single point on a slab in our DFT code, with a search for lower electronic states, 2 runs (126 to 157 atoms): 63 to 94 s each on 16 vCPUs (AMD EPYC, Intel Xeon).", "searches for saddles and their ends with a learned potential, and not DFT (157 atoms): 30 s on one shared H100.", "rev-vdW-DF2 force constants of an adsorbate by finite differences in our DFT code, 6 runs (157 atoms): 799 to 3,177 s each on 16 vCPUs (AMD EPYC, Intel Xeon)."]}